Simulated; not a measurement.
{"formula": "La2AuAs2O", "space_group": "C2/m", "property": "orbital make-up of the electronic states", "method": {"name": "r²SCAN, with Löwdin's projections of the states", "program": "our DFT code", "known_error": "In our tests on 61 crystals, our DFT code and VASP agreed within 0.05 eV on a centre and 1 point on a share nine times in ten, but another choice of orbitals often changes a share by 10 to 60% of itself, and typically moves a centre by 0.1 eV, or by 0.3 for an early metal's d and 0.7 for a metal's p."}, "notes": ["Our DFT code projects the states on free atoms' orbitals, made orthogonal by Löwdin's method, and our own script averages over energy, so counts and shares are approximate.", "A shell's centre is the mean energy of the middle 80% of its filled states, over all its element's atoms, and its marks are the means around their 10% and 90% points. Its count includes its share of the bonds, so a formally empty shell has one too.", "What a shell has below the lowest energy that is counted, as in the 2s bands of N, O and F, is left out, so its count can be short.", "Energies are from the valence-band top, and states are counted down to −12 eV, or −17 for As 4s. A shell may have gaps between its marks, so its centre is a mean and needn't be a level. Weight in a distant band can pull a mark far out, and the centre too.", "The shares of the highest filled and the lowest empty state are means over any states that are degenerate with them. Those within 0.3 eV can differ, since a flatter band nearby can outweigh that state.", "The rest of the states lies in shells that aren't named, such as most elements' outer s, or in no orbital, as between the atoms. Most metals' empty p shells aren't projected on, so their neighbours' counts and shares take in part of that weight.", "The d shell of La is wide enough to take in part of the neighbours' states, so its weight in the filled states can be too high.", "The f shell of La is empty in the free atom, so its count is mixed in from other states, and its weight in the filled states depends much on the projection.", "r²SCAN puts the empty f levels of La too low, so their share of the lowest empty states can be too high.", "These states are calculated without spin–orbit coupling, which would split Au 5d."], "caution": "The crystal's structure or ground state is in some doubt; see the notes after the results.", "values": {"filled_shells": {"La 5d": {"electrons_per_atom": 1.6, "centre_eV": -3.72, "lower_mark_eV": -7.5, "upper_mark_eV": -1.3}, "La 4f": {"electrons_per_atom": 0.2, "centre_eV": -2.86, "lower_mark_eV": -5.1, "upper_mark_eV": -0.9}, "Au 5d": {"electrons_per_atom": 9.6, "centre_eV": -5.25, "lower_mark_eV": -6.2, "upper_mark_eV": -3.5}, "As 4s": {"electrons_per_atom": 1.6, "centre_eV": -11.28, "lower_mark_eV": -12.9, "upper_mark_eV": -7.3}, "As 4p": {"electrons_per_atom": 3.7, "centre_eV": -3.12, "lower_mark_eV": -6.0, "upper_mark_eV": -1.2}, "O 2p": {"electrons_per_atom": 4.7, "centre_eV": -4.46, "lower_mark_eV": -5.2, "upper_mark_eV": -3.5}}, "shares_within_0.3_eV_of_the_valence_band_top_percent": {"As 4p": 61, "Au 5d": 13, "La 4f": 10, "La 5d": 10, "O 2p": 2, "the rest": 4}, "shares_within_0.3_eV_of_the_conduction_band_bottom_percent": {"La 5d": 59, "As 4p": 11, "La 4f": 9, "Au 5d": 3, "As 4s": 1, "O 2p": 1, "the rest": 16}, "shares_of_the_highest_filled_state_percent": {"As 4p": 64, "Au 5d": 14, "La 4f": 13, "La 5d": 5, "O 2p": 1, "the rest": 3}, "shares_of_the_lowest_empty_state_percent": {"La 5d": 65, "La 4f": 7, "As 4p": 6, "Au 5d": 4, "As 4s": 2, "O 2p": 1, "the rest": 14}}, "structure": {"cell": {"a": 15.634, "b": 4.393, "c": 10.361, "beta": 130.79}, "sites": [["La", "4i", 0.1356, 0, 0.318], ["La", "4i", 0.1772, 0, 0.7362], ["Au", "4i", 0.4135, 0, 0.1278], ["As", "4i", 0.1463, 0, 0.0279], ["As", "4i", 0.4456, 0, 0.5459], ["O", "4i", 0.2769, 0, 0.628]], "relaxed_in": "r²SCAN", "starting_structure": "a calculated one, made by putting other elements into a structure from the Materials Project or the Crystallography Open Database and relaxing it with the learned potential PET-OMat"}, "ground_state": {"method": "r²SCAN", "program": "our DFT code", "energy_above_hull_meV_per_atom": 0, "magnetic_order": "none"}, "notes_on_the_results": {"notes": ["The remaining notes are on the crystal's structure and ground state.", "In r²SCAN, a gap as narrow as this crystal's is often half the real one, or less."]}, "run_times": {"this_property": ["Our DFT code, r²SCAN single point with density of states (12 atoms, 7×7×7 k-mesh, 14×14×14 k-mesh for the density of states): 1.9 min on 16 vCPUs (AMD EPYC)."]}}